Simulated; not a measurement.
{"material": "amorphous SiO₂/largely crystalline HfO₂ with an oxide layer of 50% In and 50% Sr", "family": "dipole layers between amorphous silica and largely crystalline hafnia", "design": {"dopant": "Sr", "codopant": "In", "share": 50}, "added_cations_1e14_per_cm2": {"In": 3.63, "Sr": 3.63}, "method": "Learned potentials made this structure. NEP89 quenched the two films, and PET-MAD relaxed them, and then, with every mass set to 25 u, melted the middle of the stack at 5000 K, held it at 3200 K for 4.5 ps, cooled it to 1400 K in 9 ps and then to 100 K, and relaxed it. r²SCAN at 500 eV (PAW, Γ point, dipole correction) then relaxed it for up to 12 steps, towards 0.12 eV/Å. Atoms tagged 0 stayed where the potentials put them, and those tagged 2 moved as one body. The undoped stacks' and crystalline oxides' values were calculated beforehand in the DFT code, with the same PAW files. A threshold shift is the vacuum step of a blank, which is the same stack with a layer of HfO₂, less this stack's.", "check_against_measurements": "This method missed its check: for six elements, differences between mean shifts were 0.32 V off, where 0.25 was allowed and predicting no change gives 0.44. That supports a large change's direction, and not its size. The other quantities are unchecked. No measured shift was compared for In. Measured with Sr alone, in other stacks: the most negative of five caps of unknown dose (Kirsch et al., Applied Physics Letters, 2008), whose shifts were 0.25 to 0.6 V in size (Sivasubramani et al., VLSI Symposium 2007).", "limits": "There is no silicon channel, gate metal or fixed charge, and the layer was put at the interface by hand. The potentials have no explicit long-range electrostatics. PET-MAD's energies favour large dipoles more than r²SCAN's do, so it probably exaggerates differences between layers. The slab's free faces can set its gap. The melt's height is fixed by an assumed volume for each oxide, which the added thickness mostly repeats.", "note": "This is one small glass. Its step scatters from glass to glass by 0.6 to 1.2 V, depending on the layer, so only the mean of many is a prediction. A state's shares are as the DFT code divides it among the atoms, and another division would give other shares.", "zero_of_the_shifts": "The blank only adds HfO₂ to HfO₂, which should shift nothing, yet its vacuum step lies 0.26 ± 0.05 V from that of the stack with no layer, for an unknown cause. So the zero of these shifts is unsure by about that much, and those from the blank were mostly more negative than the measured ones.", "threshold_shift_of_all_cells_V": {"mean": -0.814, "standard_error": 0.07, "cells": 127, "mean_from_the_stack_with_no_layer": -0.549}, "r2SCAN": {"vacuum_step_hafnia_less_silica_eV": -1.798, "slab_gap_eV": 3.196, "highest_filled_state_shares": {"O": 0.93, "Si": 0.05, "Hf": 0.0, "Sr": 0.01, "In": 0.0}, "lowest_empty_state_shares": {"O": 0.51, "Si": 0.01, "Hf": 0.04, "Sr": 0.04, "In": 0.4}, "threshold_shift_V": 0.108, "largest_force_left_eV_per_angstrom": 0.107, "dopants": {"In": {"effective_coordination_number": 4.23, "oxygen_bond_angstrom": 2.089, "share_of_its_oxygens_on_Si": 0.33, "share_of_its_oxygens_on_Hf": 0.53}, "Sr": {"effective_coordination_number": 5.12, "oxygen_bond_angstrom": 2.487, "share_of_its_oxygens_on_Si": 0.45, "share_of_its_oxygens_on_Hf": 0.45}}, "Si_O_Si_bridges": 44, "oxygens_on_one_Si": 8, "O_O_bonds": 0}, "structure_from_the_learned_potentials": {"cell_angstrom": [10.5, 10.5, 29.0], "elements": "O O O O O O O O O Si O O Si Si O Si Si Si O O O O O O O Si O O O O O Si O O O O O O O O O O Si Si Si O Si O O O Si O O O Si Si O O Si Si Si O Si O Si Si O O Si O Si Si O Hf O O O O O O O Hf Hf O O O Hf Hf O Hf O O O Hf Hf O Hf O O O Hf O O O O O O Hf O O O O Hf O O Hf O Hf Hf O O O O Hf O Hf O O O O O Hf O Hf Hf O Hf Hf O Hf O Hf O O Sr In In O O O O O Sr In O In O Sr O Sr O O", "tags": "100100010010101110101101110110001101111000110010000000101110111110110000222121121221112121122211111112121211212221111122122112111222221221222122111111111111111111", "positions_angstrom": [[4.561, 3.632, 10.124], [7.977, 2.748, 6.828], [0.426, 9.484, 7.41], [0.992, 0.574, 14.061], [2.584, 2.646, 5.701], [4.185, 0.449, 6.162], [9.515, 9.741, 5.224], [1.673, 5.943, 9.855], [2.039, 4.202, 7.727], [7.746, 1.691, 8.024], [9.047, 1.461, 14.152], [6.371, 1.012, 7.567], [2.234, 0.631, 9.382], [0.568, 9.525, 5.784], [8.016, 5.914, 15.132], [5.267, 4.959, 9.619], [1.3, 6.416, 11.351], [9.56, 9.828, 8.198], [5.799, 10.488, 10.291], [1.297, 8.131, 5.287], [8.692, 6.23, 9.966], [3.195, 9.795, 9.616], [8.597, 4.931, 5.587], [9.355, 9.415, 13.236], [7.394, 1.987, 9.64], [1.878, 4.059, 13.211], [0.085, 3.268, 6.199], [7.54, 7.871, 11.432], [5.807, 5.8, 10.921], [8.351, 9.051, 7.443], [9.152, 0.88, 8.028], [5.559, 10.349, 6.82], [3.014, 1.63, 10.417], [10.436, 7.391, 11.408], [2.138, 6.81, 7.462], [0.767, 0.305, 9.848], [9.337, 8.975, 9.67], [5.435, 1.996, 11.76], [1.075, 5.118, 12.24], [9.245, 4.48, 8.171], [2.243, 1.184, 7.853], [7.773, 6.522, 7.538], [8.981, 7.693, 10.602], [3.571, 7.922, 13.155], [9.147, 3.828, 6.662], [1.614, 5.299, 5.404], [3.996, 2.613, 11.223], [8.038, 7.598, 5.201], [1.598, 0.23, 5.451], [6.657, 4.666, 8.798], [1.607, 3.85, 6.209], [4.051, 5.562, 8.72], [10.165, 6.702, 6.567], [6.602, 9.758, 5.68], [6.635, 1.227, 10.903], [1.216, 6.734, 6.127], [0.639, 3.07, 13.597], [5.179, 7.639, 12.75], [4.776, 9.482, 9.573], [2.69, 1.112, 6.284], [5.975, 7.356, 11.338], [2.498, 7.316, 12.045], [8.342, 0.143, 13.397], [5.05, 8.057, 10.239], [0.111, 1.839, 14.507], [8.066, 5.465, 8.718], [3.082, 3.284, 12.368], [7.746, 0.74, 11.974], [8.619, 6.443, 6.165], [5.19, 9.317, 8.052], [2.451, 5.576, 8.475], [8.099, 9.102, 5.831], [5.58, 3.958, 21.982], [4.11, 7.459, 23.369], [2.814, 2.212, 23.744], [4.19, 5.729, 19.968], [5.257, 9.208, 23.795], [4.039, 7.071, 17.82], [1.742, 0.465, 18.089], [8.109, 3.96, 21.792], [7.055, 0.422, 18.145], [6.696, 5.708, 22.272], [1.446, 2.212, 22.269], [1.984, 2.206, 20.083], [6.948, 5.722, 20.119], [9.55, 2.201, 19.776], [1.447, 9.21, 22.267], [0.349, 5.661, 18.195], [0.008, 2.208, 23.796], [2.926, 0.35, 19.672], [9.699, 3.955, 17.986], [2.815, 9.213, 23.742], [2.813, 5.714, 23.743], [4.11, 0.458, 23.372], [8.448, 4.017, 19.678], [4.524, 3.641, 18.542], [2.919, 4.058, 19.71], [5.419, 5.288, 16.436], [0.744, 5.991, 16.274], [7.092, 4.109, 18.153], [5.694, 9.368, 18.408], [2.86, 7.46, 21.784], [1.65, 9.231, 20.092], [5.255, 5.708, 23.794], [1.766, 3.951, 18.057], [8.064, 5.711, 23.748], [6.982, 2.262, 20.096], [6.01, 2.237, 18.325], [0.33, 3.961, 21.982], [6.986, 9.238, 20.122], [0.331, 7.461, 21.981], [0.008, 9.21, 23.795], [9.361, 7.46, 23.374], [9.505, 9.167, 19.858], [9.738, 0.391, 17.999], [5.565, 5.699, 18.439], [9.549, 7.595, 17.852], [0.413, 9.201, 18.3], [4.109, 3.958, 23.372], [8.11, 0.46, 21.79], [9.452, 5.795, 19.763], [8.066, 2.212, 23.749], [8.111, 7.459, 21.79], [0.36, 2.172, 18.077], [4.576, 0.872, 18.67], [6.697, 2.21, 22.274], [5.253, 9.431, 16.487], [3.814, 1.278, 15.387], [4.155, 9.091, 19.688], [2.86, 0.46, 21.786], [5.582, 0.46, 21.982], [9.362, 0.459, 23.373], [0.331, 0.46, 21.978], [1.445, 5.712, 22.268], [3.024, 7.39, 19.674], [5.256, 2.209, 23.799], [6.698, 9.21, 22.272], [8.454, 0.417, 19.65], [5.584, 7.459, 21.981], [9.36, 3.959, 23.376], [8.066, 9.212, 23.747], [8.271, 7.49, 19.573], [2.857, 3.96, 21.788], [0.007, 5.71, 23.797], [0.92, 9.822, 11.967], [5.731, 0.629, 15.354], [7.254, 4.316, 15.987], [6.686, 7.5, 18.182], [6.314, 2.452, 16.258], [1.338, 8.904, 16.2], [2.573, 4.752, 14.439], [0.358, 2.18, 16.084], [6.016, 7.423, 15.283], [2.492, 10.278, 15.17], [1.633, 5.639, 20.088], [2.493, 7.07, 16.306], [3.631, 7.328, 14.652], [9.753, 7.532, 15.13], [7.098, 10.106, 14.319], [3.485, 3.54, 16.12], [1.562, 7.426, 18.334], [3.157, 9.467, 13.292]]}, "structure_after_r2SCAN": {"cell_angstrom": [10.5, 10.5, 29.0], "elements": "O O O O O O O O O Si O O Si Si O Si Si Si O O O O O O O Si O O O O O Si O O O O O O O O O O Si Si Si O Si O O O Si O O O Si Si O O Si Si Si O Si O Si Si O O Si O Si Si O Hf O O O O O O O Hf Hf O O O Hf Hf O Hf O O O Hf Hf O Hf O O O Hf O O O O O O Hf O O O O Hf O O Hf O Hf Hf O O O O Hf O Hf O O O O O Hf O Hf Hf O Hf Hf O Hf O Hf O O Sr In In O O O O O Sr In O In O Sr O Sr O O", "tags": "100100010010101110101101110110001101111000110010000000101110111110110000222121121221112121122211111112121211212221111122122112111222221221222122111111111111111111", "positions_angstrom": [[4.552, 3.622, 10.115], [7.977, 2.748, 6.828], [0.426, 9.484, 7.41], [1.063, 0.418, 13.867], [2.584, 2.646, 5.701], [4.185, 0.449, 6.162], [9.515, 9.741, 5.224], [1.649, 5.861, 9.85], [2.039, 4.202, 7.727], [7.746, 1.691, 8.024], [9.101, 1.321, 14.027], [6.371, 1.012, 7.567], [2.2, 0.675, 9.383], [0.568, 9.525, 5.784], [7.882, 5.539, 14.783], [5.264, 4.944, 9.599], [1.286, 6.385, 11.321], [9.56, 9.828, 8.198], [5.753, 10.524, 10.263], [1.297, 8.131, 5.287], [8.684, 6.234, 9.962], [3.167, 9.84, 9.628], [8.597, 4.931, 5.587], [9.387, 9.333, 12.938], [7.365, 2.025, 9.621], [1.856, 4.03, 13.208], [0.085, 3.268, 6.199], [7.514, 7.877, 11.379], [5.786, 5.797, 10.894], [8.351, 9.051, 7.443], [9.152, 0.88, 8.028], [5.559, 10.349, 6.82], [2.942, 1.68, 10.456], [10.427, 7.328, 11.381], [2.138, 6.81, 7.462], [0.728, 0.345, 9.812], [9.359, 8.964, 9.66], [5.416, 1.999, 11.763], [1.088, 5.136, 12.289], [9.245, 4.48, 8.171], [2.243, 1.184, 7.853], [7.773, 6.522, 7.538], [8.977, 7.7, 10.598], [3.581, 7.907, 13.032], [9.147, 3.828, 6.662], [1.614, 5.299, 5.404], [3.982, 2.626, 11.229], [8.038, 7.598, 5.201], [1.598, 0.23, 5.451], [6.657, 4.666, 8.798], [1.607, 3.85, 6.209], [4.051, 5.562, 8.72], [10.165, 6.702, 6.567], [6.602, 9.758, 5.68], [6.607, 1.248, 10.865], [1.216, 6.734, 6.127], [0.689, 2.961, 13.519], [5.188, 7.586, 12.704], [4.742, 9.503, 9.56], [2.69, 1.112, 6.284], [5.967, 7.353, 11.286], [2.492, 7.325, 11.92], [8.379, 0.035, 13.231], [5.009, 8.079, 10.235], [0.176, 1.654, 14.353], [8.066, 5.465, 8.718], [3.148, 3.343, 12.426], [7.727, 0.75, 11.9], [8.619, 6.443, 6.165], [5.19, 9.317, 8.052], [2.451, 5.576, 8.475], [8.099, 9.102, 5.831], [5.514, 3.543, 21.644], [4.044, 7.044, 23.031], [2.749, 1.797, 23.406], [4.131, 5.324, 19.694], [5.191, 8.793, 23.457], [3.734, 6.333, 17.438], [1.784, -0.021, 17.668], [8.044, 3.545, 21.454], [7.074, 0.052, 17.813], [6.631, 5.293, 21.935], [1.38, 1.797, 21.931], [1.898, 1.775, 19.678], [6.878, 5.288, 19.782], [9.513, 1.802, 19.567], [1.381, 8.795, 21.929], [0.272, 5.163, 17.858], [-0.058, 1.793, 23.458], [2.876, -0.119, 19.311], [9.644, 3.453, 17.726], [2.75, 8.798, 23.404], [2.748, 5.3, 23.405], [4.044, 0.044, 23.034], [8.367, 3.607, 19.363], [4.481, 3.199, 18.256], [2.884, 3.671, 19.397], [5.389, 4.813, 16.126], [0.358, 5.603, 15.96], [7.054, 3.684, 17.804], [5.663, 9.044, 18.085], [2.794, 7.045, 21.447], [1.578, 8.81, 19.752], [5.189, 5.293, 23.457], [1.735, 3.624, 17.74], [7.999, 5.296, 23.41], [6.932, 1.874, 19.763], [5.996, 1.818, 17.963], [0.264, 3.546, 21.645], [6.908, 8.848, 19.79], [0.265, 7.046, 21.644], [-0.057, 8.795, 23.457], [9.295, 7.045, 23.037], [9.431, 8.759, 19.579], [9.75, 0.044, 17.753], [5.472, 5.24, 18.124], [9.271, 7.408, 17.464], [0.288, 8.757, 17.956], [4.043, 3.543, 23.035], [8.044, 0.045, 21.452], [9.356, 5.43, 19.337], [8.001, 1.797, 23.412], [8.046, 7.044, 21.452], [0.37, 1.765, 17.905], [4.592, 0.452, 18.456], [6.632, 1.796, 21.937], [5.214, 9.067, 16.184], [3.722, 0.911, 15.291], [4.041, 8.604, 19.196], [2.794, 0.046, 21.448], [5.516, 0.046, 21.645], [9.297, 0.044, 23.035], [0.266, 0.045, 21.641], [1.38, 5.297, 21.931], [2.885, 6.929, 19.291], [5.191, 1.794, 23.461], [6.632, 8.795, 21.934], [8.428, 0.033, 19.358], [5.518, 7.044, 21.644], [9.294, 3.544, 23.038], [8.0, 8.798, 23.41], [8.157, 7.117, 19.201], [2.792, 3.546, 21.45], [-0.058, 5.296, 23.459], [1.016, 9.706, 11.826], [5.573, 0.227, 14.946], [7.208, 3.877, 15.601], [6.479, 7.084, 17.866], [6.225, 2.042, 15.908], [1.108, 8.444, 15.87], [2.495, 4.709, 14.503], [0.475, 1.888, 15.921], [5.85, 6.962, 15.135], [2.334, 9.953, 15.17], [1.562, 5.215, 19.788], [2.237, 6.462, 15.85], [3.5, 7.23, 14.475], [9.508, 7.287, 14.831], [7.178, 9.896, 14.132], [3.515, 3.152, 15.893], [1.353, 6.975, 18.011], [3.258, 9.457, 13.194]]}, "run_times": ["melt and quench of 2 cells with the learned potential PET-MAD, 64 runs (162 atoms): 3,182 to 5,678 s each on 4 vCPUs (AMD EPYC, Intel Xeon).", "r²SCAN relaxation, 128 runs (162 atoms): 132 to 921 s each on 16 vCPUs (AMD EPYC, Intel Xeon).", "HSE06 single point, 4 runs (162 atoms): 503 to 770 s each on 16 vCPUs (AMD EPYC)."]}